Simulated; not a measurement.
{"formula": "Ti", "space_group": "Ibam", "property": "electric field gradients and quadrupole couplings", "method": {"name": "r²SCAN", "program": "dft", "known_error": "In our tests on 74 crystals, 83 quadrupole couplings of various elements lay typically 10% from the measured ones, and within 25% four times in five, though small ones can be far off."}, "notes": ["The gradients are for atoms at rest. Vzz is the tensor's principal value of largest size. A coupling is the size of eQVzz/h, for the isotope's tabulated quadrupole moment Q (Stone, IAEA, INDC(NDS)-0833, 2021). A site's number counts its element's sites in the structure's order."], "caution": "The crystal's structure or ground state is in some doubt; see the notes after the results.", "structure": {"cell": {"a": 4.993, "b": 7.47, "c": 5.565}, "sites": [["Ti", "4a", 0, 0, 0.25], ["Ti", "8j", 0.0869, 0.323, 0]], "relaxed_in": "r²SCAN", "starting_structure": "a calculated one from the Open Quantum Materials Database"}, "values": {"sites": {"Ti1": {"Vzz_1e21_V_per_m2": -3.05, "asymmetry": 0.62, "Vzz_axis": "along c (towards a neighbouring Ti)", "isotope": "49Ti", "quadrupole_coupling_size_MHz": 18.2, "highest_NQR_line_MHz": 3.74}, "Ti2": {"Vzz_1e21_V_per_m2": 3.2, "asymmetry": 0.2, "Vzz_axis": "towards a neighbouring Ti", "isotope": "49Ti", "quadrupole_coupling_size_MHz": 19.1, "highest_NQR_line_MHz": 4.07}}}, "ground_state": {"method": "r²SCAN", "program": "dft", "energy_above_hull_meV_per_atom": 12, "magnetic_order": "none"}, "notes_on_the_results": {"notes": ["The remaining notes are on the crystal's structure and ground state.", "The crystal lies 12 meV per atom above another structure of this formula, one from the Materials Project in space group P6/mmm."]}, "run_times": {"this_property": ["r²SCAN single point with electric field gradients (6 atoms, 3,888 k-points): 20 s on 16 vCPUs (Intel Xeon).", "r²SCAN single point with electric field gradients (6 atoms, 1,728 k-points): 36 s on 4 vCPUs (Intel Xeon).", "Together these used 7.7 vCPU-minutes."]}}